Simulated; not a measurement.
{"formula": "InAlO3", "space_group": "P6_3/mmc", "property": "point defect", "of": {"defect": "Si on Al's site"}, "method": {"name": "HSE06 supercell at one k-point, with the atoms held where r²SCAN left them after a search in PBEsol, and corrected for its size", "program": "VASP 6.6.1, with our DFT code for the band gap and the permittivities, and pydefect 0.10.1 for the correction", "known_error": "Twenty donors' levels were 0.13 eV from measured ones on average, but the eight deeper than 0.1 eV were 0.3 off and the worst 1.2."}, "notes": ["Charges from +1 to −1 were calculated, in a supercell of 90 atoms whose images lie 9.8 Å apart. There, at one mean-value k-point, away from Γ, VASP relaxed eleven defect structures with PBEsol, and then, with r²SCAN, the best at each charge that the defect held. A relaxation stops, often at its first step in the second functional, once it is predicted to gain under 4 meV more in the first or 8 meV in the second, and that gain is counted. One that runs out of steps may have up to 50 meV left. The size correction (after Kumagai and Oba) uses a static permittivity of 8.9 to 11.7 by axis.", "Only the nearest neighbours are listed, so longer bonds may be left out.", "The remaining notes are on the crystal's structure and ground state.", "The gap in r²SCAN is typically 20 to 30% too narrow, by our tests."], "caution": "Some of these results are doubtful; see the notes after them.", "values": {"host_band_gap_eV": 4.05, "stable_charges": [1, 0], "transition_levels": [{"charges": "+1/0", "above_valence_band_eV": 4.01, "below_conduction_band_eV": 0.04, "kind": "shallow donor"}]}, "structure": {"cell": {"a": 3.251, "c": 11.871}, "sites": [["In", "2a", 0, 0, 0], ["Al", "2c", "1/3", "2/3", 0.25], ["O", "2b", 0, 0, 0.25], ["O", "4f", "1/3", "2/3", 0.0917]], "relaxed_in": "r²SCAN", "starting_structure": "a calculated one from the Materials Project"}, "ground_state": {"method": "r²SCAN", "program": "our DFT code", "energy_above_hull_meV_per_atom": 32, "magnetic_order": "none"}, "notes_on_the_results": {"notes": ["VASP then ran HSE06 on two of the defect's structures and on the perfect cell, with the atoms held. Those are the states that were stable in r²SCAN or might become so, and the hybrid hasn't tested any other charge. The valence-band top is the perfect cell's highest level, moved by r²SCAN's step from its k-point to the true top, and the gap of 4.1 eV is HSE06's by our DFT code.", "As the Fermi level rises through the gap, the defect's charge goes from +1 to 0. (+1/0) is shallow: no deeper state of its electron was found, and a hydrogen-like model with a calculated band mass of 0.3 free-electron masses binds it by roughly 0.042 eV. No negative state was found to be stable in the gap.", "Counting from the valence-band top, the study from r²SCAN's energies, in the same gap, has (+1/0) shallow, about 0.042 eV from the conduction-band bottom by a hydrogen-like model.", "At a charge of +1, it has 5 O at 1.74 to 1.81 Å, where Al had 5 O at 1.88 Å.", "In HSE06 some of the charge is in a band at a charge of 0, so that state is left out.", "At a charge of −1 the extra electrons spread widely from each of the search's usual starting structures that settled in PBEsol, whose conduction band lies too low. So four distorted starting structures were relaxed again at a k-point where that band lies 1.21 eV higher. The lowest structure that kept those electrons localised was relaxed in r²SCAN at the usual k-point, and kept them there too.", "These further numbers aren't settled. A state at a charge of 0 isn't counted, since some of the charge is in a band. If it is counted, then by HSE06's own states, at +1 and 0, (+1/0) lies 0.34 eV inside the conduction band. The energy of so spread an electron depends on the cell. At its one k-point, the perfect crystal's lowest empty level lies 0.73 eV above the conduction-band bottom, and the electron gains up to 0.13 eV by exchange with itself.", "A shallow level's depth isn't the hybrid's own, since the model takes its mass and permittivity from the study in r²SCAN. HSE06 often makes so wide a gap too narrow, by a few tenths of an eV or, in the widest, by over 2 eV, so levels may lie further from one edge or both than is given, and one just inside the true gap may be missed.", "The remaining notes are on the crystal's structure and ground state.", "An estimate puts this formula's other structure higher. It rests on a stored DFT result in our DFT code's r²SCAN+rVV10, shifted by a fit to the scale of our DFT code's r²SCAN. Only the shift depends on a structure that a learned potential relaxed."]}, "run_times": {"this_property": ["Our DFT code, r²SCAN single point (10 atoms, 98 k-points): 3 s on 4 vCPUs (AMD EPYC 9R45).", "Our DFT code, HSE06 single point with band energies (10 atoms, 72 k-points, bands at 1 k-point): 7 s on 16 vCPUs (AMD EPYC).", "Our DFT code, r²SCAN single point with band energies (10 atoms, 243 k-points, bands at 4 k-points): 6 s on 4 vCPUs (AMD EPYC 7R13).", "Our DFT code, r²SCAN DFPT Γ-point phonons, permittivity and Born charges with their ground state (10 atoms, 98 k-points, further k-points of its own for the field's response): 20 s on 4 vCPUs (AMD EPYC 9R45).", "pydefect, finite-size charge corrections, 13 runs: 2 s each on 4 vCPUs, summing to 26 s.", "Its runs, timed or not, include those on the perfect crystal, and the semilocal search for the defect's structures."]}}